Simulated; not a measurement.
{"formula": "V3O2F6", "space_group": "P-1", "property": "altermagnetism and spin splitting", "method": {"name": "r²SCAN+U (U = 1 eV on V)", "program": "dft", "known_error": "Its classing of a given order agreed with a second analysis for all 137 antiferromagnets in our tests, so it is as sure as the calculated order and structure."}, "notes": ["The remaining notes are on the crystal's structure and ground state.", "In our tests on five chlorides and bromides, the gap in r²SCAN with a U was up to 1.5 eV too narrow. We have tested no fluoride, whose gap may be several eV too narrow.", "r²SCAN+U can choose the wrong magnetic order, or give one to a crystal that really has none."], "structure": {"cell": {"a": 5.065, "b": 7.076, "c": 7.453, "alpha": 101.43, "beta": 91.79, "gamma": 90.63}, "sites": [["V", "2i", 0.2076, 0.3426, 0.18], ["V", "2i", 0.242, 0.3246, 0.687], ["V", "2i", 0.2751, 0.8338, 0.6761], ["O", "2i", 0.1077, 0.5753, 0.6996], ["O", "2i", 0.3529, 0.063, 0.673], ["F", "2i", 0.041, 0.093, 0.1891], ["F", "2i", 0.0881, 0.7857, 0.4402], ["F", "2i", 0.0909, 0.3232, 0.9272], ["F", "2i", 0.4049, 0.3143, 0.4325], ["F", "2i", 0.4231, 0.5706, 0.1912], ["F", "2i", 0.4807, 0.8115, 0.8922]], "relaxed_in": "r²SCAN+U (U = 1 eV on V)", "starting_structure": "a calculated one from the Alexandria database"}, "values": {"is_altermagnet": false, "largest_spin_moment_within_a_sphere_μB": 1.49}, "ground_state": {"method": "r²SCAN+U", "program": "dft", "energy_above_hull_meV_per_atom": 65, "magnetic_order": "antiferromagnetic"}, "notes_on_the_results": {"notes": ["In the calculated order, spins are parallel out to 3.62 Å, and opposed in all of the V1–V2 pairs at 3.66 Å and in none of the V2–V3 pairs at 3.71 Å. An element's sites are numbered as they come in the structure. The real crystal's pattern can be another.", "It isn't an altermagnet, since a translation takes one spin's atoms to the other's, which makes the two spins' bands the same at every k-point. None of the orders that were searched is one.", "The remaining notes are on the crystal's structure and ground state.", "Another structure of this formula, one from Alexandria in space group P-1 too but with its atoms arranged differently, lies 40 meV per atom below the crystal."]}}